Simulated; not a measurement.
{"formula": "Ca3Cr2Si3O12", "space_group": "Ia-3d", "property": "the elastic constants, and the bulk, shear and Young's moduli", "method": {"name": "small strains, starting from the crystal as relaxed in r²SCAN+D3", "program": "our DFT code", "run_in": "r²SCAN+D3", "as_run": ["Our DFT code strained the relaxed crystal, in r²SCAN+D3."], "in_general": "The cell is strained slightly along each independent direction, its atoms are relaxed, and the elastic constants are read from the stresses, in the ground state's own method and magnetic order. The moduli are Hill's means for a dense polycrystal at 0 K. They say how a perfect crystal gives at first, and nothing of when it yields or breaks. Our DFT code, VASP or ABINIT gives the forces and stresses, and our own scripts fit the constants to them. Outside our DFT code they also relax the atoms, and they correct VASP's stress for its cutoff."}, "notes": ["Our DFT code strained the relaxed crystal, in r²SCAN+D3."], "values": {"bulk_modulus_in_GPa": 165, "shear_modulus_in_GPa": 97, "Young's_modulus_in_GPa": 244}, "structure": {"cell": {"a": 11.964}, "sites": [["Ca", "24c", 0.125, 0, 0.25], ["Cr", "16a", 0, 0, 0], ["Si", "24d", 0.375, 0, 0.25], ["O", "96h", 0.0392, 0.0482, 0.6544]], "relaxed_in": "r²SCAN+D3", "starting_structure": "a measured one from the Crystallography Open Database"}, "notes_on_the_results": {"notes": ["Elastic constants in GPa (atoms relaxed under strains of about 1%): C₁₁ = 318, C₁₂ = 89.4, C₄₄ = 87.3.", "A polycrystal, by Hill's mean: bulk modulus 165 GPa, shear modulus 97.2 GPa, Young's modulus 244 GPa, Poisson's ratio 0.25."]}, "run_times": {"this_calculation": ["Our DFT code, r²SCAN+D3 relaxation in a fixed cell for the elastic constants, 3 runs (80 atoms, 3×3×3 k-mesh, spin-polarised): from 27 s (2 steps) to 2.2 min (5 steps) on 16 vCPUs (AMD EPYC), summing to 4.8 min."]}}